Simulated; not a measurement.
{"formula": "CePu2PN5", "space_group": "I4/mcm", "property": "Bader charges", "method": {"name": "r²SCAN, with Bader's analysis of the density", "program": "our DFT code", "known_error": "In our tests on over 100 crystals, our DFT code's and VASP's mean charges of an element differed by 0.01 e in the median, and by about 0.3 e at most, in perchlorates, where our DFT code's match a calculation with all the electrons."}, "notes": ["Sites are numbered by element in the order of the structure's list, and are given only where an element's atoms differ by 0.05 e or more.", "A Bader charge is not an oxidation state: in a salt it's usually smaller, and in an alloy it also counts how the atoms share the space.", "Our own script averages the atoms' charges, and gives any maximum of the density on a bond between two like atoms of a non-metal or metalloid to those atoms.", "Electrons between the atoms, as in an electride, count as an atom's unless the density has a maximum there.", "The values leave out spin–orbit coupling.", "The remaining notes are on the crystal's structure and ground state.", "r²SCAN leaves the 4f electron of trivalent Ce at the Fermi level, which can make an insulator a metal. A partly filled 4f shell has several states in r²SCAN, and a calculation can end in one that is up to 0.1 eV per atom above the lowest.", "A partly filled 5f shell has several states in r²SCAN, and a calculation can end in one that is up to 0.1 eV per atom above the lowest, with another gap and another ranking of the magnetic orders. In our tests, r²SCAN's volumes for metals with moments on plutonium ran from 6% too small to 10% too large.", "The ground state's moments on plutonium are the spins alone, without the orbital moments that spin–orbit coupling brings. The real moments on plutonium, and their order, may be quite different, and in many such metals they vanish.", "DFT can miss strong correlation in the 5f bands of plutonium, so the real states at the Fermi level may be quite different.", "r²SCAN can give a metal moments that are too large, or that the real one lacks, and can choose the wrong order."], "caution": "The crystal's structure or ground state is in some doubt; see the notes after the results.", "values": {"mean_charges_e": {"Ce": 1.98, "Pu": 1.95, "P": 3.49, "N": -1.87}, "charges_of_unlike_sites_e": {"N1": -1.6, "N2": -1.94}, "mean_basin_volumes_Å3": {"Ce": 17.3, "Pu": 16.1, "P": 3.5, "N": 12.7}}, "structure": {"cell": {"a": 6.579, "c": 10.764}, "sites": [["Ce", "4a", 0, 0, 0.25], ["Pu", "8h", 0.18, 0.68, 0], ["P", "4b", 0, 0.5, 0.25], ["N", "4c", 0, 0, 0], ["N", "16l", 0.1367, 0.6367, 0.3475]], "relaxed_in": "r²SCAN", "starting_structure": "a calculated one from the Alexandria database"}, "ground_state": {"method": "r²SCAN", "program": "our DFT code", "energy_above_hull_meV_per_atom": 0, "magnetic_order": "ferromagnetic"}, "notes_on_the_results": {"notes": ["The remaining notes are on the crystal's structure and ground state.", "Spin–orbit coupling takes the ground state's density of states at the Fermi level from 0.49 to 1.13 per eV per atom. So large a change may come from a sharp peak, and is then unreliable."]}, "run_times": {"this_property": ["Our DFT code, r²SCAN single point with Bader charges (18 atoms, 432 k-points, spin-polarised): 1.8 min on 16 vCPUs (Intel Xeon)."]}}